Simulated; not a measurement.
{"fragment": "cyclo[CH(O)CHCH2CHCHCH]", "formula": "C6H7O", "face": "Rh(211)", "about": "Part of a network of reactions for the thermal atomic layer deposition of Rh on itself. The slab was cut from the crystal at rev-vdW-DF2's lattice (a = 3.811 Å), and is 8.4 Å thick, with its lowest 50% of atoms held. It has (111) terraces three atoms wide, between (100) steps. In rev-vdW-DF2's tests of this slab with Cl, CO and an adatom, a finer k-mesh than the energies' moved an energy of adsorption by up to 0.02 eV (1.3%), a wider cell (where the site was the same) by 0.006 eV (0.4%), and more held layers by 0.03 eV (1.7%), where the percentages are of those energies' mean size. The clean slab has no moment in rev-vdW-DF2, but r²SCAN+rVV10 has a magnetic state that is 2 meV an atom lower, which isn't used.", "method": "Plane-wave PAW DFT. rev-vdW-DF2 made the structures and vibrations, from starts that learned potentials proposed, and r²SCAN+rVV10, optB88-vdW and RPBE are single points on those structures. optB88-vdW is close kin to rev-vdW-DF2, so their agreement shows little, and RPBE has no dispersion, so it binds large fragments too weakly. A star marks what is adsorbed. Each fragment is alone in its cell on a clean face, where a film that grows is crowded and rough. Energies are electronic, with no zero-point energy unless they say so. The slab is Rh72, with its lowest 36 atoms held, in a cell of 1.07 nm² by 25 Å, with a dipole correction. Its k-mesh is 2×2 shifted for structures and 3×3 for energies, which are extrapolated from a Gaussian smearing of 0.2 eV. Each energy had a search for lower electronic states. rev-vdW-DF2's also tested for a magnet, and the other methods have spin only where it found one. Free molecules and solids were relaxed in rev-vdW-DF2 too, in cells and meshes of their own, and each method has one cutoff for them and the slab. Atoms count as bonded within 1.22 times the sum of their covalent radii plus 0.1 Å, and hollows of different stacking aren't told apart. Wavenumbers are with the slab held still, so by the reduced mass the stretch of a bond to one of its atoms is too low, by up to about half where that atom is much the lighter.", "search": "The learned potential PET-MAD relaxed 112 starts, which were made by docking it at random sites. It then tried 96 changes to the lowest. Another learned potential relaxed 144 more starts. DFT relaxed 5 of the proposed structures.", "known_errors": ["Against 9 binding energies of H, O and small molecules on Ru, Rh and Ir, derived from measurements, the mean absolute error was 0.33 eV (29% of the mean size) in rev-vdW-DF2, 0.49 (43%) in r²SCAN+rVV10, 0.33 (29%) in optB88-vdW and 0.29 (25%) in RPBE. In rev-vdW-DF2, all of them were too strong. RPBE's error is mostly that of NH₃ and two alkanes, which it binds too weakly or not at all. In rev-vdW-DF2, 7 differences between them of over 0.2 eV (0.61 on average) were 25% off, and 100% had the right sign. So rev-vdW-DF2 missed our pass mark (0.2 eV and 25%, with differences under 50% off and 85% right in sign). Trends between faces are barely tested. No measured case had a halogen, a precursor or a large ligand, or was on Mo or a compound.", "A random 75 early fragments were searched again, about three times as hard and from another seed. In rev-vdW-DF2 that found a state over 0.1 eV lower (3% of a mean formation energy) in 6 of them, by at most 0.8 eV. The larger ones among them had had about 50 to 65 starts on PET-MAD, where later ones have 112."], "first_starts_that_became_something_else_on_PET-MAD": {"cyclo[C(O)CHCH2CHCHCH]* + H*": 18, "[CH]1[CH][CH2][CH]2[O][CH]2[CH]1*": 6, "cyclo[CCHCH(O)CHCH2CH]* + H*": 4, "cyclo[CH(O)CHCHCHCHCH]* + H*": 3, "others": 20}, "formation_energy_eV": {"reaction": "H2O(g) + 6 CH4(g) → cyclo[CH(O)CHCH2CHCHCH]* + 9.5 H2(g)", "rev-vdW-DF2": 5.12, "r²SCAN+rVV10": 5.66, "optB88-vdW": 5.09, "RPBE": 7.75, "range": "2.66 eV, 45% of their mean size (0.57 eV without RPBE)", "signs": "agree"}, "in_rev-vdW-DF2": {"bonded": "O to 1 Rh; C to 1 Rh (×3); C to 2 Rh", "bonds_to_the_slab_Å": {"O1–Rh(s)": [1.98], "C4–Rh(s)": [2.09], "C6–Rh(s)": [2.4, 2.52], "C8–Rh(s)": [2.11], "C13–Rh(s)": [2.11]}, "own_bonds_Å": {"O1–C2": 1.41, "C2–C4": 1.53, "C4–C6": 1.44, "C6–C8": 1.44, "C8–C10": 1.52, "C2–C13": 1.53, "C10–C13": 1.52}, "bader_charge_e": -0.56, "bader_charges_e": {"O1": -0.91, "C2": 0.54, "C4": -0.1, "C6": -0.1, "C8": -0.08, "C10": 0.04, "C13": -0.1}, "work_function_eV": {"clean": 5.15, "with_it": 4.58}, "d_band_centre_of_the_bonded_atoms_when_clean_eV": -1.73, "largest_move_of_a_slab_atom_Å": 0.1, "wavenumbers_cm-1": "79 101 121 270 291 354 390 430 452 456 515 545 634 739 782 812 824 858 896 933 938 981 1012 1019 1044 1104 1138 1183 1231 1242 1282 1305 1343 1377 1399 2758 2806 2867 2934 2993 3002 3065", "poses_and_their_eV_above_it_on_the_structures_mesh": [["O to 1 Rh; C to 1 Rh (×4)", -0.01], ["O to 1 Rh; C to 1 Rh (×3); C to 2 Rh", 0.0], ["O to 2 Rh; C to 1 Rh (×4)", 0.11], ["O to 2 Rh; C to 1 Rh (×4)", 0.16], ["O to 2 Rh; C to 2 Rh; H to 1 Rh; C to 1 Rh (×3)", 0.36]], "structure_Å": "O1 0.00 0.00 1.31; C2 -0.58 1.10 1.98; H3 -0.73 0.75 3.04; C4 0.35 2.31 2.00; H5 1.31 2.13 2.50; C6 -0.20 3.63 2.08; H7 0.47 4.45 2.38; C8 -1.62 3.89 2.06; H9 -1.94 4.79 2.60; C10 -2.53 2.69 2.16; H11 -3.55 2.93 1.79; H12 -2.66 2.42 3.24; C13 -1.95 1.49 1.42; H14 -2.63 0.62 1.44; Rh(s) 0.35 0.26 -0.62; Rh(s) 0.73 2.83 0.02; Rh(s) -1.40 4.51 0.06; Rh(s) -1.74 1.95 -0.63"}, "run_times": ["a search for a fragment's poses with the learned potential PET-MAD (86 atoms): 724 s on 16 vCPUs (AMD EPYC).", "relaxations with a learned potential, and not DFT (86 atoms): 23 s on one shared H100.", "rev-vdW-DF2 relaxation of a slab, 6 runs (72 to 86 atoms): 34 to 200 s each on 16 vCPUs (AMD EPYC, Intel Xeon).", "rev-vdW-DF2 single point on a slab, with a search for lower electronic states, 4 runs (72 to 86 atoms): 25 to 721 s each on 16 vCPUs (AMD EPYC, Intel Xeon).", "r²SCAN+rVV10 single point on a slab, with a search for lower electronic states, 2 runs (72 to 86 atoms): 122 to 187 s each on 16 vCPUs (AMD EPYC).", "optB88-vdW single point on a slab, with a search for lower electronic states, 2 runs (72 to 86 atoms): 38 to 74 s each on 16 vCPUs (AMD EPYC).", "RPBE single point on a slab, with a search for lower electronic states, 2 runs (72 to 86 atoms): 29 to 108 s each on 16 vCPUs (AMD EPYC, Intel Xeon).", "rev-vdW-DF2 force constants of an adsorbate by finite differences in the DFT code, 3 runs (86 atoms): 797 to 1,321 s each on 16 vCPUs (Intel Xeon)."]}